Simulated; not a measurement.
{"formula": "NiRh3", "space_group": "P4/mmm", "property": "orbital make-up of the electronic states", "method": {"name": "r²SCAN, with Löwdin's projections of the states", "program": "our DFT code", "known_error": "In our tests on 61 crystals, our DFT code and VASP agreed within 0.05 eV on a centre and 1 point on a share nine times in ten, but another choice of orbitals often changes a share by 10 to 60% of itself, and typically moves a centre by 0.1 eV, or by 0.3 for an early metal's d and 0.7 for a metal's p."}, "notes": ["Our DFT code projects the states on free atoms' orbitals, made orthogonal by Löwdin's method, and our own script averages over energy, so counts and shares are approximate.", "A shell's centre is the mean energy of the middle 80% of its filled states, over all its element's atoms, and its marks are the means around their 10% and 90% points. Its count includes its share of the bonds, so a formally empty shell has one too.", "Energies are from the Fermi level, and states are counted down to −12 eV. A shell may have gaps between its marks, so its centre is a mean and needn't be a level. Weight in a distant band can pull a mark far out, and the centre too.", "Densities of states are of both spins, and are converged to about 5%, except beside narrow peaks and in dips. Those at the Fermi level are averaged over about 0.1 eV, so beside a steep edge they take in its tail.", "The rest of the states lies in shells that aren't named, such as most elements' outer s, or in no orbital, as between the atoms. Most metals' empty p shells aren't projected on, so their neighbours' counts and shares take in part of that weight."], "caution": "The crystal's structure or ground state is in some doubt; see the notes after the results.", "values": {"filled_shells": {"Ni 3d": {"electrons_per_atom": 8.7, "centre_eV": -2.23, "lower_mark_eV": -4.2, "upper_mark_eV": -0.6}, "Rh 4d": {"electrons_per_atom": 8.2, "centre_eV": -3.09, "lower_mark_eV": -5.5, "upper_mark_eV": -0.7}}, "states_at_the_fermi_level_per_eV_per_atom": 1.21, "mean_states_per_eV_per_atom_in_ranges_from_the_fermi_level": {"−1.5 to 0 eV": 1.47, "−0.3 to 0 eV": 1.23, "0 to 0.3 eV": 1.35, "0 to 1.5 eV": 0.94}, "shares_at_the_fermi_level_percent": {"Rh 4d": 68, "Ni 3d": 27, "the rest": 5}, "states_at_the_fermi_level_per_eV_per_atom_of_its_element": {"Ni 3d": 1.29, "Rh 4d": 1.1}}, "structure": {"cell": {"a": 2.667, "c": 7.346}, "sites": [["Ni", "1a", 0, 0, 0], ["Rh", "1b", 0, 0, 0.5], ["Rh", "2h", 0.5, 0.5, 0.2417]], "relaxed_in": "r²SCAN", "starting_structure": "a calculated one from the Alexandria database"}, "ground_state": {"method": "r²SCAN", "program": "our DFT code", "energy_above_hull_meV_per_atom": 32, "magnetic_order": "antiferromagnetic", "kind_of_order_is_decided_in_this_method": false}, "notes_on_the_results": {"notes": ["Within 1.5 eV of the Fermi level the density of states, per eV and atom and averaged over about 0.1 eV, is highest (1.98) at the lower end of that range. Within 1.5 eV of the Fermi level it is lowest (0.26) at the upper end of that range.", "The remaining notes are on the crystal's structure and ground state.", "Another structure of this formula, one built by analogy with a form of NiIr₃, in space group I4/mmm, lies 16 meV per atom below the crystal.", "The magnetic order is undecided, since the lowest states are too close to rank with confidence. DFT often gives a metal weak moments that the real one lacks, so this one's may not be real."]}, "run_times": {"this_property": ["Our DFT code, r²SCAN single point with density of states (8 atoms, 507 k-points, 2,880-point k-mesh for the density of states, spin-polarised): 28 s on 16 vCPUs (Intel Xeon)."]}}